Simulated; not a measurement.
{"formula": "NaPbIn2Br5", "space_group": "Cmc2_1", "property": "electric field gradients and quadrupole couplings", "method": {"name": "r²SCAN+rVV10", "program": "dft", "known_error": "In our tests on 74 crystals, 83 quadrupole couplings of various elements lay typically 10% from the measured ones, and within 25% four times in five, though small ones can be far off."}, "notes": ["The gradients are for atoms at rest. Vzz is the tensor's principal value of largest size. A coupling is the size of eQVzz/h, for the isotope's tabulated quadrupole moment Q (Stone, IAEA, INDC(NDS)-0833, 2021). A site's number counts its element's sites in the structure's order.", "Spin–orbit coupling is left out, which can move the gradients at and beside Pb and In. In our tests it moved some heavy elements' by next to nothing, and Bi's in Bi₂Se₃ by over half.", "We haven't compared a gradient at Pb with measurement, so the known error doesn't cover it.", "The remaining notes are on the crystal's structure and ground state.", "Without spin–orbit coupling, the gap in r²SCAN+rVV10 of a halide of Tl or Pb is typically about 10% too narrow.", "With spin–orbit coupling a gap in r²SCAN+rVV10 is usually too narrow, so it needn't be nearer the real one than the gap without."], "caution": "Some of these results are doubtful; see the notes after them.", "structure": {"cell": {"a": 4.429, "b": 19.159, "c": 13.739}, "sites": [["Na", "4a", 0, 0.0327, 0], ["Pb", "4a", 0, 0.278, 0.4552], ["In", "4a", 0, 0.3728, 0.1682], ["In", "4a", 0, 0.3999, 0.7734], ["Br", "4a", 0, 0.0169, 0.6894], ["Br", "4a", 0, 0.1156, 0.4423], ["Br", "4a", 0, 0.1775, 0.0957], ["Br", "4a", 0, 0.2297, 0.804], ["Br", "4a", 0, 0.4252, 0.3928]], "relaxed_in": "r²SCAN+rVV10", "starting_structure": "a calculated one from the Alexandria database"}, "values": {"sites": {"Na": {"Vzz_1e21_V_per_m2": -0.65, "asymmetry": 0.37, "isotope": "23Na", "quadrupole_coupling_size_MHz": 1.64, "highest_NQR_line_MHz": 0.837}, "Pb": {"Vzz_1e21_V_per_m2": 4.24, "asymmetry": 0.39}, "In1": {"Vzz_1e21_V_per_m2": 4.41, "asymmetry": 0.51, "isotope": "115In", "quadrupole_coupling_size_MHz": 82.3, "highest_NQR_line_MHz": 13.4}, "In2": {"Vzz_1e21_V_per_m2": 2.54, "asymmetry": 0.51, "isotope": "115In", "quadrupole_coupling_size_MHz": 47.5, "highest_NQR_line_MHz": 7.74}, "Br1": {"Vzz_1e21_V_per_m2": -9.89, "asymmetry": 0.36, "Vzz_axis": "towards a neighbouring Na", "isotope": "79Br", "quadrupole_coupling_size_MHz": 73.8, "highest_NQR_line_MHz": 37.7}, "Br2": {"Vzz_1e21_V_per_m2": 4.62, "asymmetry": 0.01, "Vzz_axis": "at 33° to its shortest bond (to Na)", "isotope": "79Br", "quadrupole_coupling_size_MHz": 34.5, "highest_NQR_line_MHz": 17.3}, "Br3": {"Vzz_1e21_V_per_m2": -11.1, "asymmetry": 0.04, "Vzz_axis": "towards a neighbouring Na", "isotope": "79Br", "quadrupole_coupling_size_MHz": 83.0, "highest_NQR_line_MHz": 41.5}, "Br4": {"Vzz_1e21_V_per_m2": -10.3, "asymmetry": 0.33, "Vzz_axis": "towards a neighbouring In", "isotope": "79Br", "quadrupole_coupling_size_MHz": 77.1, "highest_NQR_line_MHz": 39.2}, "Br5": {"Vzz_1e21_V_per_m2": 11.8, "asymmetry": 0.86, "Vzz_axis": "towards a neighbouring Pb", "isotope": "79Br", "quadrupole_coupling_size_MHz": 87.8, "highest_NQR_line_MHz": 49.1}}}, "ground_state": {"method": "r²SCAN+rVV10", "program": "dft", "energy_above_hull_meV_per_atom": 51, "magnetic_order": "none"}, "notes_on_the_results": {"notes": ["By Löwdin's projections, Br3's p orbital along the axis of Vzz holds 1.90 electrons, and the two across it 1.76 each on average; Br4's p orbital along the axis of Vzz holds 1.84 electrons, and the two across it 1.76 each on average; Br5's p orbital along the axis of Vzz holds 1.75 electrons, and the two across it 1.88 each on average. These counts move charge from anions to cations, so they compare only between sites with like neighbours, and to about 0.03 electron. In our tests an imbalance of under 0.2 electron followed the gradient poorly.", "Where the asymmetry is near 1, Vzz's sign and axis say little.", "The remaining notes are on the crystal's structure and ground state.", "The crystal's relaxation moved far from the starting structure."]}, "run_times": {"this_property": ["r²SCAN+rVV10 single point with electric field gradients (18 atoms, 80 k-points): 12 s on 16 vCPUs (AMD EPYC).", "r²SCAN+rVV10 single point (18 atoms, 80 k-points): 36 s on 16 vCPUs (Intel Xeon).", "Together these used 13 vCPU-minutes."]}}